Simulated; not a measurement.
{"formula": "MgCdO2", "space_group": "R-3m", "property": "point defect", "of": {"defect": "In on Cd's site"}, "method": {"name": "HSE06 supercell at one k-point, with the atoms held where r²SCAN left them after a search in PBEsol, and corrected for its size", "program": "VASP 6.6.1, with our DFT code for the band gap and the permittivities, and pydefect 0.10.1 for the correction"}, "notes": ["Charges from +1 to −1 were calculated, in a supercell of 72 atoms whose images lie 9.5 Å apart. There, at one mean-value k-point, away from Γ, VASP relaxed nine defect structures with PBEsol, and then, with r²SCAN, the best at each charge that the defect held. A relaxation stops, often at its first step in the second functional, once it is predicted to gain under 4 meV more in the first or 8 meV in the second, and that gain is counted. One that runs out of steps may have up to 50 meV left. The size correction (after Kumagai and Oba) uses a static permittivity of 13.5 to 14.9 by axis.", "Only the nearest neighbours are listed, so longer bonds may be left out.", "The remaining notes are on the crystal's structure and ground state.", "The gap of an oxide of Zn, Cd, In or tetravalent Sn in r²SCAN is often half the real one."], "caution": "Some of these results are doubtful; see the notes after them.", "values": {"host_band_gap_eV": 2.93, "stable_charges": [1, 0], "transition_levels": [{"charges": "+1/0", "above_valence_band_eV": 2.92, "below_conduction_band_eV": 0.02, "kind": "shallow donor"}]}, "structure": {"cell": {"a": 3.139, "c": 15.717}, "sites": [["Mg", "3a", 0, 0, 0], ["Cd", "3b", 0, 0, 0.5], ["O", "6c", 0, 0, 0.2604]], "relaxed_in": "r²SCAN", "starting_structure": "a calculated one from the Open Quantum Materials Database"}, "ground_state": {"method": "r²SCAN", "program": "our DFT code", "energy_above_hull_meV_per_atom": 59, "magnetic_order": "none"}, "notes_on_the_results": {"notes": ["VASP then ran HSE06 on two of the defect's structures and on the perfect cell, with the atoms held. Those are the states that were stable in r²SCAN or might become so, and the hybrid hasn't tested any other charge. The valence-band top is the perfect cell's highest level, moved by r²SCAN's step from its k-point to the true top, and the gap of 2.9 eV is HSE06's by our DFT code.", "As the Fermi level rises through the gap, the defect's charge goes from +1 to 0. (+1/0) is shallow: no deeper state of its electron was found, and a hydrogen-like model with a calculated band mass of 0.26 free-electron masses binds it by roughly 0.017 eV. No negative state was found to be stable in the gap.", "Counting from the valence-band top, the study from r²SCAN's energies, in the same gap, has (+1/0) shallow, about 0.017 eV from the conduction-band bottom by a hydrogen-like model.", "At a charge of +1, it has 6 O at 2.21 Å, where Cd had 6 O at 2.34 Å.", "In HSE06 some of the charge is in a band at a charge of 0, so that state is left out.", "At a charge of −1 the extra electrons spread widely from each of the search's usual starting structures that settled in PBEsol, whose conduction band lies too low. So three distorted starting structures were relaxed again at a k-point where that band lies 1.01 eV higher. None gave a settled structure with those electrons localised in the gap. A DX centre isn't ruled out.", "These further numbers aren't settled. A state at a charge of 0 isn't counted, since some of the charge is in a band. If it is counted, then by HSE06's own states, at +1 and 0, (+1/0) lies 0.56 eV inside the conduction band. The energy of so spread an electron depends on the cell. At its one k-point, the perfect crystal's lowest empty level lies 0.84 eV above the conduction-band bottom, and the electron gains up to 0.16 eV by exchange with itself.", "A shallow level's depth isn't the hybrid's own, since the model takes its mass and permittivity from the study in r²SCAN. HSE06 often makes so wide a gap too narrow, by a few tenths of an eV or, in the widest, by over 2 eV, so levels may lie further from one edge or both than is given, and one just inside the true gap may be missed."], "on_the_method": {"known_error": "Twenty donors' levels were 0.13 eV from measured ones on average, but the eight deeper than 0.1 eV were 0.3 off and the worst 1.2."}}, "run_times": {"this_property": ["Our DFT code, r²SCAN single point (4 atoms, 256 k-points): 2 s on 4 vCPUs (Intel Xeon 6975P-C).", "Our DFT code, HSE06 single point with band energies (4 atoms, 256 k-points, bands at 2 k-points): 16 s on 16 vCPUs (AMD EPYC).", "Our DFT code, r²SCAN single point with band energies (4 atoms, 500 k-points, bands at 4 k-points): 9 s on 4 vCPUs (Intel Xeon Platinum 8124M).", "Our DFT code, r²SCAN DFPT Γ-point phonons, permittivity and Born charges with their ground state (4 atoms, 432 k-points, further k-points of its own for the field's response): 20 s on 4 vCPUs (Intel Xeon 6975P-C).", "pydefect, finite-size charge corrections, 9 runs: 2 to 3 s each on 4 vCPUs, summing to 19 s.", "Its runs, timed or not, include those on the perfect crystal, and the semilocal search for the defect's structures."]}}